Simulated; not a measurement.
{"formula": "SiO2", "space_group": "P4_2/mnm", "property": "electric field gradients and quadrupole couplings", "method": {"name": "r²SCAN", "program": "dft", "known_error": "In our tests on 74 crystals, 83 quadrupole couplings of various elements lay typically 10% from the measured ones, and within 25% four times in five, though small ones can be far off."}, "notes": ["The gradients are for atoms at rest. Vzz is the tensor's principal value of largest size. A coupling is the size of eQVzz/h, for the isotope's tabulated quadrupole moment Q (Stone, IAEA, INDC(NDS)-0833, 2021).", "The remaining notes are on the crystal's structure and ground state.", "The measured crystal that matches it was made under high pressure, and may be only metastable at normal pressure.", "A real form can lie above another if it is made at high pressure or temperature. DFT can also misrank two forms, as r²SCAN puts rutile above anatase, and hcp Co above bcc.", "The gap in r²SCAN is typically 20 to 30% too narrow, by our tests."], "caution": "The crystal's structure or ground state is in some doubt; see the notes after the results.", "structure": {"cell": {"a": 4.185, "c": 2.669}, "sites": [["Si", "2a", 0, 0, 0], ["O", "4f", 0.3061, 0.3061, 0]], "relaxed_in": "r²SCAN", "starting_structure": "a measured one from the Crystallography Open Database"}, "values": {"sites": {"Si": {"Vzz_1e21_V_per_m2": 1.88, "asymmetry": 0.54}, "O": {"Vzz_1e21_V_per_m2": -11.2, "asymmetry": 0.16, "Vzz_axis": "at right angles to c", "isotope": "17O", "quadrupole_coupling_size_MHz": 6.94, "highest_NQR_line_MHz": 2.07}}}, "measured": ["Measured on SiO2 (P41212): field gradient asymmetry 0.125 (for O).", "Measured on SiO2 (P41212): quadrupole coupling 5.3 MHz (for O, for ¹⁷O)."], "ground_state": {"method": "r²SCAN", "program": "dft", "energy_above_hull_meV_per_atom": 143, "magnetic_order": "none"}, "notes_on_the_results": {"notes": ["By Löwdin's projections, O's p orbital along the axis of Vzz holds 1.89 electrons, and the two across it 1.63 each on average. These counts move charge from anions to cations, so they compare only between sites with like neighbours, and to about 0.03 electron. In our tests such counts followed large changes of a gradient, but not always those of about 10%.", "The remaining notes are on the crystal's structure and ground state.", "The crystal lies 143 meV per atom above another structure of this formula, a measured one (COD 9005017) in space group P3_221."]}, "run_times": {"this_property": ["r²SCAN single point with electric field gradients (6 atoms, 784 k-points): 3 s on 4 vCPUs (AMD EPYC).", "r²SCAN single point (6 atoms, 784 k-points): 4 s on 4 vCPUs (AMD EPYC).", "Together these used 28 vCPU-seconds."]}}